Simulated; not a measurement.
{"title": "The residual resistivity of TiSi2 (C54) with Ti on sites of Si, 11.9 for each 100 of all its sites, which is 18% of its Si sites", "composition, at.%": {"Ti": 45.2, "Si": 54.8}, "the perfect crystal": "TiSi2 (C54), Fddd (70)", "series": ["The residual resistivity of TiSi2 (C54) with Ti on sites of Si", "The residual resistivity of TiSi2 (C54) with defects, about 12 for each 100 of all the crystal's sites", "The residual resistivity of silicides with the other element on sites of Si, about 12 for each 100 of all the crystal's sites"], "method": "The Kubo–Greenwood formula, summed by our own script on the levels and velocities of plane-wave PAW DFT in VASP 6.6.1, in r²SCAN, PBEsol and LDA, all on structures that PBEsol relaxed at 400 eV on 2×2×2 k-points. Each method has one self-consistent run on each cell, on 8 other inequivalent k-points, at 400 eV, with a Gaussian smearing of 0.1 eV and the PBE PAW datasets Si and Ti_pv. The runs have no spin, and no moments were tried. A periodic cell conducts perfectly by itself, so each one's conductivity, as a mean over directions, was summed with an added scattering rate η of 0.1 to 0.5 eV (a Lorentzian's half width), and fitted to 1/(ρ + aη) + cη. The result is the cells' mean ρ, and the extrapolation is our own. The atoms are at rest, so it leaves out phonons, as well as grain boundaries, surfaces, spin–orbit coupling and localisation beyond the cell.", "structures found by": "Three supercells of different shapes each had 70 Ti and 140 Si sites. In each, 25 random Si atoms were replaced by Ti. Each cell was shaken and relaxed on the learned potential PET-MAD, and PBEsol then relaxed its atoms and its cell. The disorder is frozen in, and wasn't annealed. We didn't calculate whether the crystal would hold so much, or would hold it in this form, so a real film may instead have other defects, clusters or a second phase.", "our tests": "We compared about 680 of our results with about 3 defects for each 100 sites, in PBEsol, with the dilute limit by another method and program, which they needn't match exactly. In hosts with ample carriers, about 530 defects with no spin gave a median of 0.99 times that limit, with four fifths between 0.78 and 1.22 times, and all between 0.3 and 2.5. Another 70 weak scatterers, whose limit is under 5 µΩ·cm, gave 0.8 to 2.3 times, and 34 that were run with spin 0.2 to 1.9. In semimetals and other hosts with few carriers, 46 gave 0.1 to 3.3 times. That leaves out the cases that we call unresolved and ten whose guests lay in another place, and no larger amount was compared. The functionals share these errors, so their spread is no bound on them.", "lab check": "This method narrowly passed its lab check on crystals. r²SCAN (or PBEsol, for three with moments) was off by a factor of 1.32 on average, where our limit for passing is 1.35, against the measured residual resistivities of 21 crystals with 2 to 26% of vacancies or solutes. It gave 0.6 to 1.3 times the measured value, but 3.5 times for one nitride whose perfect crystal is unstable. It put in the right order all ten pairs that differ only in amount, and whose measured values differ by over 20%. None had interstitials or exchanged atoms, and none was of NiAl, TiN, Ru, Mo, Rh or Ir.", "doubts": ["Some of these results are doubtful; see the notes after them."], "results": {"r²SCAN": {"the residual resistivity, in µΩ·cm": 169, "the same from each cell alone, µΩ·cm": [162, 170, 176], "the same from η of 0.2 to 0.6 eV, µΩ·cm": 171, "the same for the perfect crystal, which should give zero, µΩ·cm": 1.1, "states at the Fermi level, per eV and atom": 0.58, "the perfect crystal's states there": 0.36}, "PBEsol": {"the residual resistivity, in µΩ·cm": 167, "the same from each cell alone, µΩ·cm": [161, 168, 172], "the same from η of 0.2 to 0.6 eV, µΩ·cm": 169, "the same for the perfect crystal, which should give zero, µΩ·cm": 1.4, "states at the Fermi level, per eV and atom": 0.64, "the perfect crystal's states there": 0.39}, "LDA": {"the residual resistivity, in µΩ·cm": 167, "the same from each cell alone, µΩ·cm": [162, 168, 172], "the same from η of 0.2 to 0.6 eV, µΩ·cm": 169, "the same for the perfect crystal, which should give zero, µΩ·cm": 1.4, "states at the Fermi level, per eV and atom": 0.65, "the perfect crystal's states there": 0.4}}, "the methods' range, as % of their mean": 1, "the resistivity over the number of defects for each 100 of all the sites, µΩ·cm": {"r²SCAN": 14, "PBEsol": 14, "LDA": 14}, "each element's rough share of the states at the Fermi level within the atoms' spheres, in r²SCAN, %": {"Ti": 91, "Si": 9}, "the relaxed cells, in PBEsol": {"density, g/cm³": 4.29, "the perfect crystal's density, g/cm³": 4.18, "swelling over the perfect crystal with as many sites, % by volume (unsure by 0.5 points or more)": 4.0, "the largest principal strain of any cell against the perfect crystal, at equal volumes, % (unsure by up to 2 points)": 3.4, "rms move of the atoms from their sites, Å": 0.19, "shortest and typical distance from an atom of the first element to the nearest of the second, Å": {"Ti–Ti": [2.5, 2.69], "Ti–Si": [2.44, 2.55], "Si–Si": [2.38, 2.54]}}, "the first cell": {"vectors, Å": [[-4.923, -12.222, 4.477], [4.509, 4.098, 13.035], [-12.133, 8.151, 4.683]], "atoms, Å": [["Si", -15.88, -3.42, 11.26], ["Si", -3.77, -8.93, 6.71], ["Si", -14.75, -2.89, 13.53], ["Si", -2.51, -5.55, 8.87], ["Si", -3.75, -3.41, 6.7], ["Si", -3.71, -0.78, 6.65], ["Si", -2.52, -2.75, 8.84], ["Si", -2.59, 2.78, 8.91], ["Si", -1.22, 3.19, 6.78], ["Si", -0.28, 1.4, 8.79], ["Si", -5.11, -5.19, 13.29], ["Si", -3.76, -4.89, 11.15], ["Si", -2.81, -6.69, 13.32], ["Si", -2.81, -1.25, 13.06], ["Si", -1.52, -0.84, 10.85], ["Si", -0.26, -2.46, 13.39], ["Si", -0.39, 2.87, 13.21], ["Si", 0.97, 0.64, 11.01], ["Si", 0.9, 3.33, 11.03], ["Si", 2.24, 1.76, 13.27], ["Si", -2.84, -5.28, 17.6], ["Si", -1.63, -7.41, 15.5], ["Si", -1.6, -4.69, 15.49], ["Si", -4.9, -10.49, 4.53], ["Si", -4.97, -5.33, 4.58], ["Si", 1.08, -3.58, 15.4], ["Si", -2.42, -6.63, 4.41], ["Si", -2.47, -1.26, 4.46], ["Si", -1.42, -3.54, 2.24], ["Si", -1.4, -0.79, 2.23], ["Si", -12.17, 5.48, 9.09], ["Si", -4.98, -9.48, 9.0], ["Si", -6.17, 0.4, 6.63], ["Si", -5.08, 1.57, 8.83], ["Si", -3.86, 4.53, 6.65], ["Si", -7.6, -6.59, 13.23], ["Si", -7.53, -1.13, 13.31], ["Si", -6.24, -3.51, 11.05], ["Si", -6.21, -0.77, 11.08], ["Si", -5.11, 2.96, 13.29], ["Si", -3.85, 3.21, 11.07], ["Si", -2.8, 1.5, 13.22], ["Si", -2.8, 6.87, 13.22], ["Si", -1.48, 4.81, 11.01], ["Si", -6.39, -4.78, 15.46], ["Si", -0.34, 5.57, 13.18], ["Si", -5.36, -1.16, 17.57], ["Si", -4.09, -3.35, 15.48], ["Si", -4.16, -0.69, 15.33], ["Si", -2.9, -2.74, 17.66], ["Si", -1.61, 0.77, 15.41], ["Si", -1.63, 3.5, 15.31], ["Si", -4.93, -2.72, 4.54], ["Si", -4.79, 2.82, 4.53], ["Si", -3.71, 0.71, 2.31], ["Si", -2.49, 1.47, 4.34], ["Si", -7.27, -5.38, 8.82], ["Si", -6.19, -7.49, 6.78], ["Si", -6.13, -4.83, 6.7], ["Si", -4.93, -6.81, 8.84], ["Si", -4.92, -1.23, 8.87], ["Si", -8.41, 4.49, 6.81], ["Si", -8.6, 7.25, 6.64], ["Si", -7.27, 5.57, 8.83], ["Si", -12.34, -1.23, 13.37], ["Si", -10.94, -3.61, 11.16], ["Si", -11.05, -0.82, 11.18], ["Si", -9.93, -2.58, 13.26], ["Si", -10.07, 2.73, 13.37], ["Si", -8.77, 3.1, 11.2], ["Si", -7.65, 1.5, 13.33], ["Si", -7.56, 7.03, 13.18], ["Si", -6.24, 4.69, 11.07], ["Si", -6.35, 7.32, 11.08], ["Si", -5.16, 5.57, 13.18], ["Si", -10.2, -1.26, 17.66], ["Si", -8.82, -3.46, 15.46], ["Si", -8.8, -0.71, 15.53], ["Si", -7.69, -2.73, 17.67], ["Si", -7.4, 2.69, 17.57], ["Si", -6.32, 3.39, 15.49], ["Si", -5.14, 1.5, 17.64], ["Si", -9.76, 2.85, 4.56], ["Si", -4.07, 7.53, 15.41], ["Si", -7.25, 1.37, 4.61], ["Si", -12.24, -5.36, 8.87], ["Si", -10.95, -7.44, 6.74], ["Si", -11.0, -4.82, 6.75], ["Si", -9.74, -6.79, 8.89], ["Si", -9.67, -1.23, 9.04], ["Si", -8.52, -3.32, 6.7], ["Si", -8.53, -0.76, 6.8], ["Si", -7.38, -2.8, 8.95], ["Si", -1.3, -5.02, 6.64], ["Si", -12.34, 1.29, 13.51], ["Si", -0.25, -1.25, 8.62], ["Si", -10.03, 5.68, 13.33], ["Si", 2.13, 2.91, 8.84], ["Si", -8.65, 8.62, 11.12], ["Si", -13.54, -0.76, 15.77], ["Si", -0.41, -5.21, 13.24], ["Si", -11.27, 3.16, 15.66], ["Si", -10.14, 1.6, 17.85], ["Si", -8.81, 4.71, 15.54], ["Si", -7.78, 5.72, 17.62], ["Si", -6.5, 8.8, 15.46], ["Si", -11.28, -0.87, 20.02], ["Si", -14.51, -1.16, 9.13], ["Si", -8.92, 0.58, 19.89], ["Si", -12.19, -2.68, 8.98], ["Si", -12.13, 2.81, 9.09], ["Si", -11.02, 0.69, 6.87], ["Si", -10.94, 3.35, 6.8], ["Si", -9.71, 1.44, 8.98], ["Si", -9.74, 6.79, 8.81], ["Ti", -1.43, -6.25, 11.09], ["Ti", -2.6, -8.24, 8.89], ["Ti", -1.41, 2.02, 11.04], ["Ti", -2.62, 0.08, 8.75], ["Ti", -3.98, -6.09, 15.48], ["Ti", -0.24, 4.23, 8.92], ["Ti", -1.33, 0.5, 6.5], ["Ti", -1.81, -1.95, 15.45], ["Ti", -2.73, -3.93, 13.39], ["Ti", -3.84, -7.61, 11.08], ["Ti", -3.75, -2.03, 2.32], ["Ti", -0.54, 0.16, 13.1], ["Ti", -1.32, -3.53, 11.17], ["Ti", -6.09, -10.24, 6.68], ["Ti", 1.97, 4.28, 13.16], ["Ti", -3.76, -6.14, 6.67], ["Ti", -4.89, -7.96, 4.53], ["Ti", -1.41, -2.26, 6.57], ["Ti", -2.52, -3.96, 4.54], ["Ti", 0.74, -1.0, 15.4], ["Ti", 1.18, 1.88, 6.63], ["Ti", -0.09, 0.03, 4.23], ["Ti", -3.87, 6.04, 11.05], ["Ti", -4.91, 4.22, 8.91], ["Ti", -6.11, 2.88, 6.7], ["Ti", -9.91, -5.09, 13.36], ["Ti", -6.51, -2.14, 15.54], ["Ti", -7.46, -3.91, 13.31], ["Ti", -8.59, -5.15, 10.99], ["Ti", -4.01, 2.04, 15.39], ["Ti", -5.21, 0.35, 13.21], ["Ti", -5.16, -2.41, 13.23], ["Ti", -1.56, 6.2, 15.4], ["Ti", -2.7, 4.24, 13.13], ["Ti", -3.8, 0.51, 11.01], ["Ti", -8.58, -6.01, 6.7], ["Ti", -5.3, -3.98, 17.59], ["Ti", -6.11, -2.11, 6.81], ["Ti", -7.39, -4.14, 4.54], ["Ti", -7.24, -1.32, 4.53], ["Ti", -3.61, 1.95, 6.65], ["Ti", -4.84, 0.09, 4.49], ["Ti", -6.16, -6.24, 11.07], ["Ti", -7.3, -8.05, 9.08], ["Ti", -8.56, -8.77, 6.81], ["Ti", -3.85, -2.24, 10.9], ["Ti", -4.95, -4.05, 8.86], ["Ti", -11.18, -2.3, 15.39], ["Ti", -12.39, -4.03, 13.31], ["Ti", -8.86, 2.12, 15.54], ["Ti", -9.93, 0.03, 13.37], ["Ti", -6.39, 6.08, 15.39], ["Ti", -7.6, 4.29, 13.32], ["Ti", -8.59, 0.46, 11.14], ["Ti", -8.88, -2.03, 19.74], ["Ti", -5.15, 8.24, 13.2], ["Ti", -10.86, -2.08, 6.86], ["Ti", -7.78, 0.09, 17.76], ["Ti", -8.67, 1.89, 6.71], ["Ti", -5.25, 4.26, 17.73], ["Ti", -6.48, 0.65, 15.52], ["Ti", -6.22, 5.93, 6.53], ["Ti", -7.24, 4.06, 4.46], ["Ti", -3.99, 4.83, 15.41], ["Ti", -8.61, -2.24, 11.15], ["Ti", -9.81, -4.05, 8.85], ["Ti", -6.26, 2.03, 11.18], ["Ti", -7.3, 0.08, 8.85], ["Ti", -7.45, 3.0, 9.01], ["Ti", 0.84, -2.06, 10.94], ["Ti", -0.22, -4.01, 8.82], ["Ti", -13.58, 0.43, 11.28], ["Ti", -8.84, 10.17, 15.68], ["Ti", -10.02, 8.3, 13.31], ["Ti", -11.09, 4.41, 11.27], ["Ti", -10.98, 7.15, 11.02], ["Ti", -11.37, 2.0, 20.08], ["Ti", -12.52, 0.26, 18.03], ["Ti", -7.68, 9.76, 13.26], ["Ti", -13.31, 2.01, 6.9], ["Ti", -10.15, 4.37, 17.7], ["Ti", -11.14, 0.42, 15.74], ["Ti", 2.03, -0.76, 13.07], ["Ti", -11.07, 6.02, 6.82], ["Ti", -7.59, 8.38, 17.77], ["Ti", -8.8, 7.27, 15.41], ["Ti", -7.63, 11.51, 17.8], ["Ti", -13.46, -2.27, 11.25], ["Ti", -14.56, -3.87, 9.05], ["Ti", -9.62, 5.55, 4.62], ["Ti", -11.11, 1.81, 11.22], ["Ti", -12.17, 0.07, 9.02], ["Ti", -8.77, 3.11, 19.77], ["Ti", -8.6, 5.86, 11.05], ["Ti", -9.86, 4.2, 8.98]]}, "notes_on_the_results": {"doubts": ["A cell changed its shape by 3%, which a film's surroundings might not allow."]}, "run_times": ["relaxations with the learned potential PET-MAD, and not DFT, 4 runs (210 atoms): 32 to 74 s each on 4 vCPUs (AMD EPYC, Intel Xeon).", "PBEsol relaxation, in VASP, 4 runs (210 atoms): 601 to 6,246 s each on 32 vCPUs (AMD EPYC, Intel Xeon).", "r²SCAN single point with optical matrix elements, in VASP, 6 runs (210 atoms): 2,294 to 3,895 s each on 32 vCPUs (AMD EPYC, Intel Xeon).", "PBEsol single point with optical matrix elements, in VASP, 6 runs (210 atoms): 1,251 to 3,085 s each on 32 vCPUs (AMD EPYC, Intel Xeon).", "LDA single point with optical matrix elements, in VASP, 6 runs (210 atoms): 875 to 3,009 s each on 32 vCPUs (AMD EPYC, Intel Xeon)."]}